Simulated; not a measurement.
{"formula": "Y3InO6", "space_group": "R-3", "property": "Seebeck coefficient against doping and temperature", "of": {"carriers": "electrons"}, "method": {"name": "Boltzmann equation at a constant relaxation time, on HSE06's bands with spin–orbit coupling, as our own script fitted them to its levels and r²SCAN's", "program": "The DFT code and BoltzTraP2 26.3.1"}, "notes": ["BoltzTraP2 interpolated the bands from 147 k-points that symmetry leaves distinct, and misses further points near the edges by about 1 meV.", "Each mass is that of one parabolic band with as many electrons and the same conductivity or Seebeck coefficient.", "The values without an axis are for grains of all orientations side by side.", "While one sign of carrier conducts, the coefficient depends on how the relaxation time changes with energy, and not on its length. The second set of values has scattering in proportion to the density of states, which in doped crystals missed measurements by more, nearly always falling short, and sometimes had the wrong sign.", "The highest power factor is sought among the dopings of 10¹⁷ to 10²¹ per cm³ that give the coefficient the carriers' own sign, and leave the Fermi level within 0.5 eV of the gap.", "Doping only moves the Fermi level in the static crystal's bands, which is crude at 10²¹ per cm³. Phonon drag and polarons are left out, and whether the crystal can be so doped or so heated isn't calculated.", "The remaining notes are on the crystal's structure and ground state.", "The gap in r²SCAN is typically 20 to 30% too narrow, by our tests."], "caution": "Some of these results are doubtful; see the notes after them.", "structure": {"cell": {"a": 9.52, "c": 11.063}, "sites": [["Y", "18f", 0.0407, 0.2665, 0.2065], ["In", "3a", 0, 0, 0], ["In", "3b", 0, 0, 0.5], ["O", "18f", 0.0267, 0.2136, 0.4028], ["O", "18f", 0.028, 0.1872, 0.8752]], "relaxed_in": "r²SCAN", "starting_structure": "a calculated one from the Alexandria database"}, "values": {"net_doping_per_cm3": [1e+18, 1e+19, 1e+20, 1e+21], "seebeck_coefficient_microvolt_per_K": {"300 K": [-392, -203, -63, null], "600 K": [-483, -288, -116, null], "900 K": [-536, -340, -158, null]}, "seebeck_coefficient_with_scattering_by_density_of_states_microvolt_per_K": {"300 K": [-342, -160, -39, null], "600 K": [-433, -239, -78, null], "900 K": [-484, -288, -112, null]}, "seebeck_coefficient_by_axis_microvolt_per_K": {"a": {"300 K": [-392, -202, -63, null], "600 K": [-482, -287, -116, null], "900 K": [-536, -339, -157, null]}, "c": {"300 K": [-392, -203, -63, null], "600 K": [-483, -288, -117, null], "900 K": [-537, -340, -158, null]}}, "conductivity_over_relaxation_time_1e18_per_ohm_m_s": {"300 K": [0.061, 0.6, 5.7, null], "600 K": [0.058, 0.58, 5.6, null], "900 K": [0.056, 0.56, 5.4, null]}, "conductivity_over_relaxation_time_by_axis_1e18_per_ohm_m_s": {"a": {"300 K": [0.063, 0.63, 5.9, null], "600 K": [0.061, 0.61, 5.8, null], "900 K": [0.058, 0.58, 5.6, null]}, "c": {"300 K": [0.055, 0.55, 5.2, null], "600 K": [0.054, 0.53, 5.1, null], "900 K": [0.052, 0.52, 5.0, null]}}, "fermi_level_above_the_conduction_band_bottom_eV": {"300 K": [-0.05, 0.02, 0.16, null], "600 K": [-0.16, -0.03, 0.15, null], "900 K": [-0.29, -0.11, 0.12, null]}, "conductivity_mass_in_electron_masses": {"300 K": [0.46, 0.47, 0.5, null], "600 K": [0.48, 0.48, 0.51, null], "900 K": [0.5, 0.5, 0.52, null]}, "seebeck_mass_in_electron_masses": {"300 K": [0.45, 0.46, 0.46, null], "600 K": [0.46, 0.46, 0.47, null], "900 K": [0.46, 0.47, 0.47, null]}, "highest_power_factor_over_relaxation_time_1e10_W_per_m_K2_s": {"300 K": 2.8, "600 K": 7.6, "900 K": 13}, "doping_at_that_power_factor_per_cm3": {"300 K": 3e+19, "600 K": 7e+19, "900 K": 1e+20}, "seebeck_coefficient_at_that_power_factor_microvolt_per_K": {"300 K": -129, "600 K": -136, "900 K": -139}, "gap_of_these_bands_eV": 5.19}, "ground_state": {"method": "r²SCAN", "program": "dft", "energy_above_hull_meV_per_atom": 9, "magnetic_order": "none"}, "notes_on_the_results": {"notes": ["The bands are r²SCAN's, corrected by a fit to HSE06's own levels at 36 k-points. Near the edges the fit misses a point that is left out of it by about 2 meV, on average.", "The bands have a gap of 5.19 eV, against a gap of 4.22 eV in r²SCAN with spin–orbit coupling.", "Within 0.3 eV of their bottom, the conduction bands have minima at Γ (one valley).", "A null Seebeck coefficient at one doping is where the Fermi level would lie over 0.5 eV beyond the gap, which wasn't calculated.", "The remaining notes are on the crystal's structure and ground state.", "Learned potentials relaxed some other structures of this formula and put them higher, and DFT didn't calculate them, so one may still be lower."], "on_the_method": {"known_error": "In our only tests with gaps over 1 eV in r²SCAN, on three oxides and TiCoSb, whose gaps reach 2.2 eV, it fell short of all 14 measured coefficients, typically by a third."}}, "run_times": {"this_property": ["r²SCAN+SOC single point with band energies, 6 runs (20 atoms, 32 k-points): from 12 s (bands at 6 k-points) to 40 s (bands at 63 k-points) on 16 vCPUs (AMD EPYC), summing to 2.4 min.", "Gaussian-process model of a hybrid's correction to the bands, 3 runs: 1 to 2 s each on 4 vCPUs (Intel Xeon), summing to 4 s.", "HSE06+SOC single point with band energies, 5 runs (20 atoms, 3×3×3 k-mesh, bands at 6 k-points, light settings): 95 s to 2.0 min each on 32 vCPUs (AMD EPYC), summing to 8.9 min.", "BoltzTraP2, band interpolation and Boltzmann transport (20 atoms, 17 bands, 147 irreducible k-points): 6 s on 4 vCPUs (Intel Xeon).", "BoltzTraP2, band interpolation and search for valleys (20 atoms, 17 bands, 147 irreducible k-points): 2 s on 4 vCPUs (Intel Xeon).", "Together these used 5.4 vCPU-hours."]}}